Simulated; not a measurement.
{"formula": "CuSbS2", "space_group": "Pnma", "property": "the band gap as a Kohn–Sham gap plus an explicit derivative discontinuity", "method": {"name": "the GLLB-SC potential, starting from the crystal as relaxed in r²SCAN+rVV10", "program": "GPAW 26.7.0", "run_in": "GLLB-SC", "in_general": "Kuisma and colleagues' potential (2010) models exact exchange, and jumps when an electron is added. It runs self-consistently on the ground state's structure, in any antiferromagnetic order, without spin–orbit coupling. Against measured gaps (Tran and Blaha's list, 2017), at measured cells, ours err by 0.35 eV without bias for 29 common s–p semiconductors. They average 0.8 eV too high for 19 wide-gap insulators, and 0.9 too low for four copper(I) compounds. GPAW gives the levels and the discontinuity, and our own scripts find the band edges. Any check in JDFTx uses pseudopotentials from an atomic solver of our own, since it can't read GPAW's files."}, "structure": {"cell": {"a": 6.045, "b": 3.772, "c": 14.409}, "sites": [["Cu", "4c", 0.2458, 0.25, 0.1736], ["Sb", "4c", 0.2738, 0.25, 0.9364], ["S", "4c", 0.1216, 0.25, 0.3224], ["S", "4c", 0.378, 0.25, 0.5986]], "relaxed_in": "r²SCAN+rVV10", "starting_structure": "a measured one from the Crystallography Open Database"}, "values": {"band_gap_in_GLLB-SC_in_eV": 1.81, "excess_of_the_least_direct_gap_over_the_band_gap_in_GLLB-SC_in_eV": 0.19}, "notes_on_the_results": {"notes": ["Band gap in GLLB-SC, by GPAW, on the structure that r²SCAN+rVV10 gave: 1.81 eV, indirect, from a point near k = (0, 0, 0.17) to a point near k = (0.5, 0.46, 0.5). The least direct gap is 2.00 eV, at a point near k = (0.13, 0, 0). Here k is in the reciprocal axes of the conventional cell.", "The Kohn–Sham levels lie 1.27 eV apart, and the derivative discontinuity raises the empty ones by 0.53 eV.", "Band gap in r²SCAN+rVV10 itself, by our DFT code in the ground state: 0.98 eV, indirect, from Γ to a point near k = (0.49, 0.47, 0.47)."]}, "run_times": {"this_calculation": ["GPAW, GLLB-SC ground state and band-edge search (16 atoms, 30 k-points): 8.7 min on 16 vCPUs (AMD EPYC)."]}}